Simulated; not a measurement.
{"formula": "Sc2S2BrCl", "space_group": "Pmm2", "property": "Bader charges", "method": {"name": "r²SCAN+rVV10, with Bader's analysis of the density", "program": "our DFT code", "known_error": "In our tests on over 100 crystals, our DFT code's and VASP's mean charges of an element differed by 0.01 e in the median, and by about 0.3 e at most, in perchlorates, where our DFT code's match a calculation with all the electrons."}, "notes": ["A Bader charge is not an oxidation state: in a salt it's usually smaller, and in an alloy it also counts how the atoms share the space.", "Our own script averages the atoms' charges, and gives any maximum of the density on a bond between two like atoms of a non-metal or metalloid to those atoms.", "The remaining notes are on the crystal's structure and ground state.", "The gap in r²SCAN+rVV10 is typically 20 to 30% too narrow, by our tests."], "structure": {"cell": {"a": 3.715, "b": 5.094, "c": 7.649}, "sites": [["Sc", "1a", 0, 0, 0], ["Sc", "1d", 0.5, 0.5, 0.2693], ["S", "1b", 0, 0.5, 0.0371], ["S", "1c", 0.5, 0, 0.2338], ["Br", "1b", 0, 0.5, 0.5151], ["Cl", "1c", 0.5, 0, 0.78]], "relaxed_in": "r²SCAN+rVV10", "starting_structure": "a calculated one, made by putting other elements into a structure from the Materials Project or the Crystallography Open Database and relaxing it with the learned potential PET-OMat"}, "values": {"mean_charges_e": {"Sc": 1.91, "S": -1.24, "Br": -0.64, "Cl": -0.7}, "mean_basin_volumes_Å3": {"Sc": 10.0, "S": 28.5, "Br": 36.5, "Cl": 31.2}}, "ground_state": {"method": "r²SCAN+rVV10", "program": "our DFT code", "energy_above_hull_meV_per_atom": 1, "magnetic_order": "none"}, "run_times": {"this_property": ["Our DFT code, r²SCAN+rVV10 single point with Bader charges (6 atoms, 280 k-points): 26 s on 4 vCPUs (Intel Xeon)."]}}